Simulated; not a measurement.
{"formula": "KLaTeS", "space_group": "R3m", "property": "relaxed structure and formation energy", "method": {"name": "r²SCAN+rVV10", "program": "dft"}, "notes": ["A learned potential took the relaxation's first steps, and DFT finished it. No distortion of lower symmetry was looked for, except any that an order of spins or orbitals brings, so the crystal may be unstable against one.", "The values with spin–orbit coupling rest on a further run, with no atom moved. All the others leave it out.", "The hull is built from a list of measured and predicted phases of these elements, in the same method. Most of those were relaxed by a learned potential and then loosely by DFT, which in a few left the potential's cell as it was.", "Our list of phases has no other structure of this formula, so none was compared.", "The gap in r²SCAN+rVV10 is typically 20 to 30% too narrow, by our tests.", "With spin–orbit coupling a gap in r²SCAN+rVV10 is usually too narrow, so it needn't be nearer the real one than the gap without."], "values": {"formation_energy_eV_per_atom": -1.948, "energy_above_hull_meV_per_atom": 27, "cohesive_energy_eV_per_atom": 4.63, "band_gap_eV": 1.97, "gap_is_direct": false, "least_direct_gap_eV": 2.46, "density_g_per_cm3": 4.22, "volume_Å3_per_atom": 33.18, "magnetic_order": "none", "formation_energy_with_spin_orbit_eV_per_atom": -1.945, "band_gap_with_spin_orbit_eV": 1.76, "least_direct_gap_with_spin_orbit_eV": 2.37, "dimensions_of_bonding": 3, "is_polar": true, "nearest_neighbours_Å": {"La–S": 2.93, "La–Te": 3.21, "K–S": 3.32}, "neighbours": {"K": "3 S at 3.32 Å and 3 Te at 3.44 Å [KS₃Te₃ octahedron, angles 81 to 97°]", "La": "3 S at 2.93 Å and 3 Te at 3.21 Å [LaS₃Te₃ octahedron, angles 86 to 99°]", "Te": "3 La at 3.21 Å and 3 K at 3.44 Å", "S": "3 La at 2.93 Å and 3 K at 3.32 Å"}, "lowest_mixture_of_other_formulas": [{"formula": "KLaS2", "space_group": "R-3m", "share_of_atoms": 0.5, "formation_energy_eV_per_atom": -2.205, "structure_is_from": "the Materials Project"}, {"formula": "KLaTe2", "space_group": "R-3m", "share_of_atoms": 0.5, "formation_energy_eV_per_atom": -1.745, "structure_is_from": "the Materials Project"}], "energy_above_that_mixture_meV_per_atom": 27}, "structure": {"cell": {"a": 4.459, "c": 23.127}, "sites": [["K", "3a", 0, 0, 0], ["La", "3a", 0, 0, 0.4846], ["Te", "3a", 0, 0, 0.2344], ["S", "3a", 0, 0, 0.7572]], "relaxed_in": "r²SCAN+rVV10", "before_relaxation": {"source": "a calculated one from the Alexandria database", "space_group": "R3m", "cell": {"a": 4.483, "c": 23.541}, "sites": [["K", "3a", 0, 0, 0], ["La", "3a", 0, 0, 0.4852], ["Te", "3a", 0, 0, 0.2337], ["S", "3a", 0, 0, 0.7596]]}}, "notes_on_the_results": {"notes": ["Through its 3 Te and 3 S, La shares edges with 6 La. That count leaves out K.", "The formation energy is relative to bcc K, double hcp La, trigonal Te and orthorhombic S₈.", "No moments survive from a start with parallel spins.", "The band gap is indirect, from Γ to the zone-boundary point k = (0, 0.5, 1). The least direct gap lies at the zone-boundary point k = (0, 0.5, 1). Here k is in the reciprocal axes of the conventional cell."], "on_the_method": {"known_error": "On compounds with a large volume per atom in our tests, it missed measured formation enthalpies by 0.06 eV per atom and volumes by 1.7% on average. Its competing phases and elements may have used any of our builds. Put on one zero, their energies agreed within 0.13 meV per atom in nine of ten, but about one magnetic run in fifty ended in another state."}}, "run_times": {"relaxation_and_ground_state": ["The learned potential PET-MAD, first guess at the structure, which DFT may not use (4 atoms): 12 s on 4 vCPUs (AMD EPYC).", "r²SCAN+rVV10 single point, 3 runs (4 atoms): from 5 s (49 k-points) to 8 s (64 k-points, spin-polarised) on 4 vCPUs (Intel Xeon), summing to 20 s.", "r²SCAN+rVV10 relaxation (4 atoms, 64 k-points, 6 steps): 10 s on 4 vCPUs (Intel Xeon).", "r²SCAN+rVV10 single point with band energies, 2 runs (4 atoms, 75 k-points): 4 s (bands at 8 k-points) and 8 s (bands at 51 k-points) on 4 vCPUs (Intel Xeon).", "r²SCAN+rVV10+SOC single point with band energies (4 atoms, 49 k-points, bands at 9 k-points): 9 s on 4 vCPUs (Intel Xeon).", "r²SCAN+rVV10+SOC single point with band energies (4 atoms, 49 k-points, with a search for the band edges over many further k-points): 6 s on 16 vCPUs (Intel Xeon).", "Together these used 5.8 vCPU-minutes."]}}